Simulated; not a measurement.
{"formula": "NiRh2S4", "space_group": "Fd-3m", "property": "magnetic ground state among collinear orders", "method": {"name": "r²SCAN", "program": "dft", "known_error": "On metals of V to Ni other than oxides and halides in our tests, it told rightly whether a magnet has a net moment or is an antiferromagnet in 82 of 96, made strong magnets' net moments 14% too large on average, and gave moments to 13 of 22 that have no magnetic order. Its competing phases and elements may have used any of our builds. Put on one zero, their energies agreed within 0.13 meV per atom in nine of ten, but about one magnetic run in fifty ended in another state."}, "notes": ["The moments are spins alone, and a site's is that within a sphere whose radius is about 0.4 of its atom's shortest bond.", "Plain r²SCAN's moments in the antiferromagnetic metals that we tested were about right where the measured ones are large, but 1 to 2 μB too high where those are about 2 μB or less. Plain r²SCAN also gives moments, small or large, to many metals that have no magnetic order.", "Without a U, r²SCAN can turn an insulating sulfide or selenide with moments into a metal, as r²SCAN did GaV₄S₈ in our tests, though most such metals had no gap in HSE06 either."], "caution": "Some of these results are doubtful; see the notes after them.", "structure": {"origin_choice": 2, "cell": {"a": 9.682}, "sites": [["Ni", "8a", 0.125, 0.125, 0.125], ["Rh", "16d", 0.5, 0.5, 0.5], ["S", "32e", 0.2554, 0.2554, 0.2554]], "relaxed_in": "r²SCAN", "starting_structure": "a calculated one from the Materials Project"}, "values": {"magnetic_order": "antiferromagnetic", "kind_of_order_is_decided_in_this_method": true, "net_moment_μB_per_formula_unit": 0.0, "site_moments_μB": {"Ni": [0.54, -0.54], "S": [0.04, -0.04]}, "list_of_orders": [{"order": "the ground state's order (spins opposed in 3/4 of the Ni–Ni pairs at 4.19 Å)", "energy_meV_per_magnetic_atom": -1.7}, {"order": "no moments", "energy_meV_per_magnetic_atom": 0}]}, "ground_state": {"method": "r²SCAN", "program": "dft", "energy_above_hull_meV_per_atom": 0}, "notes_on_the_results": {"notes": ["By their coarse meshes of k-points, the list's energies can be several meV off.", "Spins are opposed in 3/4 of the Ni–Ni pairs at 4.19 Å. The spins form (111) layers 1.4 to 4.2 Å apart, two up and two down. Only some starts reach its moments, and DFT often gives such a metal moments that the real one lacks, so this one's may not be real.", "This is the lowest state found from eight collinear starts. The list's distances and energies, per Ni, are from rougher runs with fewer k-points, on the structure relaxed from parallel spins. With the two compared states relaxed and with the full k-points, this state lies 4.6 meV per Ni below the state without moments."]}}